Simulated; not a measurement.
{"material": "Rh₂Sn on ZnO(10-10)", "family": "contacts to zinc oxide and gallium oxide", "design": {"semiconductor": "ZnO", "face": "(10-10)", "contact": "Rh2Sn"}, "name": "Rh₂Sn on ZnO(10-10)", "semiconductor": "ZnO", "semiconductor_face": "(10-10)", "contact": "Rh2Sn", "contact_structure": "relaxed from COD 1522864", "contact_space_group": "Pnma", "spin": "none, so any magnetic order is left out", "terminating_element": null, "segregated_element": null, "method": "Periodic cells of alternating semiconductor and contact, each with two interfaces and its own orientation of the contact, which takes the strain. The learned potential PET-MAD chose each cell's endings and arrangement. Our DFT code then relaxed all but the semiconductor's middle in r²SCAN (PAW, 480 eV). A barrier joins r²SCAN's Fermi level to the bulk's HSE06 band edges through the electrostatic potential in that middle, with spin–orbit coupling in the valence edge. It and the interface energy are means of the cell's two interfaces. The interface energy is against the bulk semiconductor and the strained contact, whose strain energy is the learned potential's, at the chemical potentials given, and against the pure element for any added atoms. A relaxation has settled once its forces are under 0.12 eV/Å and the next step promises under 0.03 eV, or once they are under 0.35 eV/Å and two steps have gained under 0.03 eV.", "check_against_measurements": {"summary": "This method failed its comparison with measurements on such contacts. Against published electron barriers of 28 contacts on ZnO and β-Ga₂O₃, it was 0.57 eV off (root mean square), and 0.28 eV too low on average. The difference between two contacts was 0.75 eV off, which is worse than the 0.25 eV of predicting none, as it makes barriers vary with the metal far more than measured ones do. Compounds and interface energies are unchecked. That comparison came before the search was made to favour stoichiometric faces, and a rerun of most of its cases was still worse than predicting none. The calculated gaps of ZnO and β-Ga₂O₃ are only 2.50 and 4.19 eV, against a measured 3.35 (as quoted in Allen's thesis, University of Canterbury, 2008) and 4.88 (as quoted by Mock et al., Physical Review B 96, 245205, 2017), so hole barriers are probably too low. So these values are this method's, and aren't known to be a real contact's.", "properties": {}}, "notes": ["every interface is clean and at 0 K; the search lets the outer 3 to 4 Å of each crystal mix, which for a reactive metal can take up most or all of the contact, as that may be only 11 Å thick", "the search is short and can miss the lowest arrangement, and the barriers have no image lowering or band bending", "the k-mesh is shifted to leave out the zone's centre, so states at a band's very edge aren't sampled; a negative barrier means that the Fermi level lies in the band, and its size is rough", "VASP supplied the band edges' small steps from the k-mesh to the true extrema, and the spin–orbit shift"], "caution": "Some of these results are doubtful; see the notes after them.", "electron_barrier_eV": 0.21, "hole_barrier_eV": 2.29, "hse06_band_gap_eV": 2.5, "interface_energy_J_per_m2": 0.65, "values_are": "means over the cells", "cells_without_a_result": 0, "barrier_standard_error_eV": 0.19, "barrier_standard_error_is": "from the 0.27 eV by which such a contact's cells usually scatter", "chemical_potentials_against_the_elements_eV": {"Zn": -1.64, "O": -1.64, "Rh": -0.31, "Sn": -0.62}, "cells": [{"contact_face": "(001)", "contact_strains_percent": [2.2, -5.8], "area_angstrom2": 67.7, "formula": "O64Rh40Sn24Zn58", "electron_barrier_eV": 0.24, "hole_barrier_eV": 2.26, "interface_energy_J_per_m2": 0.64, "rough_electron_barriers_at_the_semiconductors_upper_and_lower_faces_from_the_field_in_its_middle_eV": [0.35, 0.14], "k_mesh": [6, 2, 1], "largest_force_eV_per_angstrom": 0.063, "relaxation_settled": true, "thickest_mixed_layer_angstrom": 0.0, "contact_atoms": 64, "contact_atoms_over_3.6_angstrom_from_the_semiconductors": 44, "structure_from_the_learned_potential": {"lattice_angstrom": [[0.0, 5.226, 0.0], [-12.955, 0.0, 0.0], [4.401, -0.139, 36.857]], "species": ["Rh", "Rh", "Rh", "Rh", "Rh", "Rh", "Sn", "Sn", "Rh", "Rh", "Rh", "Sn", "Rh", "Rh", "Sn", "Sn", "Sn", "Zn", "O", "O", "O", "O", "O", "O", "Zn", "Zn", "O", "Zn", "Zn", "O", "Zn", "Zn", "O", "O", "Zn", "O", "O", "Zn", "O", "O", "O", "O", "Zn", "Zn", "Zn", "Zn", "Zn", "O", "Zn", "O", "Zn", "O", "Zn", "O", "Zn", "O", "Zn", "O", "Zn", "O", "Zn", "O", "Zn", "O", "Zn", "O", "Zn", "O", "Zn", "O", "Zn", "O", "Zn", "O", "Zn", "O", "Zn", "O", "Zn", "O", "Zn", "O", "Zn", "O", "Zn", "O", "Zn", "O", "Zn", "O", "Zn", "O", "Zn", "O", "Zn", "O", "Zn", "O", "Zn", "O", "Zn", "O", "Zn", "O", "Zn", "O", "Zn", "O", "Zn", "O", "Zn", "Zn", "Zn", "Zn", "O", "O", "O", "O", "Zn", "O", "Zn", "O", "O", "O", "Zn", "Zn", "Zn", "O", "Zn", "O", "O", "Zn", "Zn", "O", "O", "O", "O", "Zn", "O", "Sn", "Sn", "Sn", "Rh", "Rh", "Sn", "Rh", "Rh", "Rh", "Sn", "Sn", "Rh", "Rh", "Rh", "Rh", "Rh", "Rh", "Sn", "Sn", "Sn", "Rh", "Rh", "Rh", "Rh", "Rh", "Rh", "Sn", "Sn", "Sn", "Rh", "Rh", "Rh", "Rh", "Rh", "Rh", "Sn", "Sn", "Sn", "Rh", "Rh", "Rh", "Rh", "Rh", "Rh", "Sn", "Sn", "Sn"], "cartesian_positions_angstrom": [[-3.053, 1.72, -14.675], [-11.631, 1.521, -14.516], [-7.381, 1.535, -14.451], [-11.602, 4.106, -14.203], [-7.295, 4.134, -14.076], [-3.104, 4.366, -13.797], [-9.332, 2.912, -13.086], [-1.014, 2.934, -13.028], [-9.596, 0.332, -12.845], [-5.497, 0.416, -12.81], [-0.401, 0.314, -12.71], [-5.12, 3.004, -12.627], [-3.029, 1.329, -12.158], [-11.602, 2.418, -12.025], [-7.624, -0.002, -11.197], [-11.262, 0.157, -10.747], [-1.623, 5.24, -10.452], [-4.714, 0.101, -10.411], [-4.856, 3.319, -10.302], [-8.005, 3.41, -10.316], [-11.336, 3.432, -10.108], [-1.633, 3.311, -9.952], [-9.843, 0.746, -9.376], [-6.487, 0.648, -9.486], [-9.587, 2.712, -9.4], [-6.467, 2.654, -9.387], [-12.932, 0.618, -9.29], [-3.328, 2.629, -9.295], [-12.916, 2.642, -9.227], [-3.178, 0.614, -9.188], [-9.716, 5.258, -7.549], [-6.523, 5.221, -7.567], [-9.685, 3.276, -7.508], [-6.48, 3.241, -7.515], [-12.924, 5.198, -7.371], [-3.274, 3.204, -7.409], [-12.929, 3.23, -7.376], [-3.258, 5.166, -7.32], [-8.099, 0.641, -6.588], [-11.301, 0.639, -6.528], [-4.927, 0.61, -6.559], [-1.61, 0.613, -6.511], [-8.093, 2.626, -6.547], [-1.628, 2.594, -6.511], [-11.261, 2.618, -6.521], [-4.912, 2.591, -6.512], [-4.87, 0.004, -4.661], [-4.861, 3.25, -4.668], [-1.615, -0.006, -4.63], [-1.622, 3.247, -4.659], [-11.329, 0.005, -4.657], [-11.33, 3.254, -4.664], [-8.098, 0.018, -4.696], [-8.094, 3.256, -4.686], [-6.478, 2.62, -3.74], [-6.478, 0.64, -3.74], [-3.239, 2.62, -3.74], [-3.239, 0.64, -3.74], [0.0, 2.62, -3.74], [0.0, 0.64, -3.74], [-9.716, 2.62, -3.74], [-9.716, 0.64, -3.74], [-3.239, 0.008, -1.87], [-3.239, 3.253, -1.87], [0.0, 0.008, -1.87], [0.0, 3.253, -1.87], [-9.716, 0.008, -1.87], [-9.716, 3.253, -1.87], [-6.478, 0.008, -1.87], [-6.478, 3.253, -1.87], [-4.858, 2.62, -0.935], [-4.858, 0.64, -0.935], [-1.619, 2.62, -0.935], [-1.619, 0.64, -0.935], [-11.336, 2.62, -0.935], [-11.336, 0.64, -0.935], [-8.097, 2.62, -0.935], [-8.097, 0.64, -0.935], [-1.619, 0.008, 0.935], [-1.619, 3.253, 0.935], [-11.336, 0.008, 0.935], [-11.336, 3.253, 0.935], [-8.097, 0.008, 0.935], [-8.097, 3.253, 0.935], [-4.858, 0.008, 0.935], [-4.858, 3.253, 0.935], [-3.239, 2.62, 1.87], [-3.239, 0.64, 1.87], [0.0, 2.62, 1.87], [0.0, 0.64, 1.87], [-9.716, 2.62, 1.87], [-9.716, 0.64, 1.87], [-6.478, 2.62, 1.87], [-6.478, 0.64, 1.87], [0.0, 0.008, 3.74], [0.0, 3.253, 3.74], [-9.716, 0.008, 3.74], [-9.716, 3.253, 3.74], [-6.478, 0.008, 3.74], [-6.478, 3.253, 3.74], [-3.239, 0.008, 3.74], [-3.239, 3.253, 3.74], [-1.608, 2.619, 4.667], [-1.616, 0.638, 4.67], [-11.339, 2.635, 4.709], [-11.335, 0.644, 4.689], [-8.105, 2.616, 4.65], [-8.099, 0.638, 4.671], [-4.859, 2.614, 4.631], [-4.859, 0.644, 4.638], [-4.86, 5.21, 6.475], [-1.554, 5.222, 6.529], [-8.153, 5.237, 6.537], [-11.341, 5.244, 6.554], [-8.135, 3.259, 6.513], [-4.859, 3.236, 6.513], [-1.559, 3.24, 6.546], [-11.358, 3.254, 6.605], [-3.21, 2.582, 7.342], [-3.233, 0.618, 7.37], [-6.509, 2.597, 7.353], [-6.476, 0.629, 7.395], [-9.737, 0.665, 7.512], [-12.936, 0.634, 7.531], [-9.726, 2.646, 7.522], [-12.946, 2.617, 7.607], [-3.23, 5.238, 9.221], [-3.239, 3.233, 9.229], [-6.411, 5.256, 9.244], [-6.512, 3.248, 9.241], [-9.541, 3.361, 9.346], [-12.934, 5.242, 9.415], [-9.797, 0.095, 9.401], [-0.174, 3.259, 9.496], [-1.67, 0.702, 10.124], [-8.032, 0.755, 10.111], [-4.806, 0.632, 10.177], [-4.892, 2.64, 10.236], [-11.376, 0.718, 10.363], [-1.804, 2.646, 10.619], [-8.064, 2.766, 10.577], [-11.538, 2.364, 11.559], [-7.366, 5.195, 12.122], [-3.764, 2.994, 12.512], [-4.73, 0.281, 12.483], [-6.27, 2.716, 12.525], [-9.332, 2.745, 12.889], [-0.774, 2.767, 12.974], [-0.776, 0.097, 13.153], [-9.684, 0.076, 13.228], [-11.638, 1.381, 14.268], [-2.859, 1.319, 14.286], [-7.361, 1.359, 14.392], [-11.611, 3.973, 14.623], [-7.338, 4.04, 14.552], [-2.786, 4.007, 14.691], [-9.402, 2.76, 15.652], [-0.784, 2.733, 15.756], [-5.089, 2.794, 15.203], [-9.457, 0.198, 15.933], [-0.708, 0.193, 15.952], [-5.07, 0.224, 15.714], [-7.09, 2.224, 16.952], [-11.537, 2.104, 17.023], [-3.109, 2.182, 16.964], [-7.205, 4.889, 17.237], [-11.561, 4.772, 17.372], [-2.962, 4.864, 17.3], [-9.345, 3.595, 18.288], [-0.81, 3.596, 18.343], [-5.1, 3.626, 18.295], [-9.413, 0.979, 18.705], [-0.78, 0.982, 18.706], [-5.09, 1.004, 18.646], [-7.263, 2.215, 19.654], [-11.583, 2.255, 19.632], [-2.909, 2.202, 19.69], [-7.292, 4.777, 19.954], [-11.557, 4.772, 20.039], [-2.92, 4.75, 19.985], [-9.37, 2.866, 21.101], [-0.83, 2.879, 21.234], [-5.094, 2.833, 21.02], [-9.44, 0.187, 21.448], [-0.772, 0.206, 21.366], [-5.091, 0.159, 21.311]]}, "structure_relaxed_in_r2scan": {"lattice_angstrom": [[0.0, 5.226, 0.0], [-12.955, 0.0, 0.0], [4.398, -0.151, 36.911]], "species": ["Rh", "Rh", "Rh", "Rh", "Rh", "Rh", "Sn", "Sn", "Rh", "Rh", "Rh", "Sn", "Rh", "Rh", "Sn", "Sn", "Sn", "Zn", "O", "O", "O", "O", "O", "O", "Zn", "Zn", "O", "Zn", "Zn", "O", "Zn", "Zn", "O", "O", "Zn", "O", "O", "Zn", "O", "O", "O", "O", "Zn", "Zn", "Zn", "Zn", "Zn", "O", "Zn", "O", "Zn", "O", "Zn", "O", "Zn", "O", "Zn", "O", "Zn", "O", "Zn", "O", "Zn", "O", "Zn", "O", "Zn", "O", "Zn", "O", "Zn", "O", "Zn", "O", "Zn", "O", "Zn", "O", "Zn", "O", "Zn", "O", "Zn", "O", "Zn", "O", "Zn", "O", "Zn", "O", "Zn", "O", "Zn", "O", "Zn", "O", "Zn", "O", "Zn", "O", "Zn", "O", "Zn", "O", "Zn", "O", "Zn", "O", "Zn", "O", "Zn", "Zn", "Zn", "Zn", "O", "O", "O", "O", "Zn", "O", "Zn", "O", "O", "O", "Zn", "Zn", "Zn", "O", "Zn", "O", "O", "Zn", "Zn", "O", "O", "O", "O", "Zn", "O", "Sn", "Sn", "Sn", "Rh", "Rh", "Sn", "Rh", "Rh", "Rh", "Sn", "Sn", "Rh", "Rh", "Rh", "Rh", "Rh", "Rh", "Sn", "Sn", "Sn", "Rh", "Rh", "Rh", "Rh", "Rh", "Rh", "Sn", "Sn", "Sn", "Rh", "Rh", "Rh", "Rh", "Rh", "Rh", "Sn", "Sn", "Sn", "Rh", "Rh", "Rh", "Rh", "Rh", "Rh", "Sn", "Sn", "Sn"], "cartesian_positions_angstrom": [[-3.033, 1.758, -14.701], [-11.616, 1.483, -14.524], [-7.366, 1.557, -14.468], [-11.607, 4.062, -14.258], [-7.283, 4.14, -14.099], [-3.089, 4.383, -13.785], [-9.32, 2.911, -13.097], [-1.004, 2.898, -13.052], [-9.604, 0.316, -12.865], [-5.483, 0.385, -12.813], [-0.458, 0.27, -12.764], [-5.126, 2.982, -12.592], [-3.032, 1.317, -12.186], [-11.602, 2.363, -12.075], [-7.635, 0.012, -11.19], [-11.253, 0.157, -10.738], [-1.644, 5.278, -10.456], [-4.703, 0.149, -10.404], [-4.86, 3.354, -10.314], [-8.004, 3.416, -10.309], [-11.33, 3.434, -10.115], [-1.628, 3.359, -9.919], [-9.832, 0.76, -9.372], [-6.48, 0.666, -9.485], [-9.588, 2.725, -9.396], [-6.462, 2.666, -9.388], [-12.942, 0.645, -9.307], [-3.333, 2.653, -9.299], [-12.911, 2.666, -9.232], [-3.179, 0.645, -9.162], [-9.714, 5.264, -7.554], [-6.52, 5.229, -7.579], [-9.686, 3.285, -7.498], [-6.477, 3.251, -7.511], [-12.927, 5.212, -7.393], [-3.279, 3.216, -7.404], [-12.928, 3.244, -7.371], [-3.257, 5.177, -7.319], [-8.097, 0.647, -6.587], [-11.305, 0.645, -6.532], [-4.93, 0.616, -6.552], [-1.604, 0.623, -6.507], [-8.09, 2.631, -6.55], [-1.629, 2.602, -6.519], [-11.264, 2.622, -6.523], [-4.912, 2.594, -6.513], [-4.871, 0.004, -4.665], [-4.862, 3.251, -4.663], [-1.614, -0.005, -4.635], [-1.622, 3.248, -4.658], [-11.329, 0.007, -4.664], [-11.329, 3.256, -4.661], [-8.098, 0.019, -4.701], [-8.094, 3.258, -4.684], [-6.478, 2.62, -3.74], [-6.478, 0.64, -3.74], [-3.239, 2.62, -3.74], [-3.239, 0.64, -3.74], [0.0, 2.62, -3.74], [0.0, 0.64, -3.74], [-9.716, 2.62, -3.74], [-9.716, 0.64, -3.74], [-3.239, 0.008, -1.87], [-3.239, 3.253, -1.87], [0.0, 0.008, -1.87], [0.0, 3.253, -1.87], [-9.716, 0.008, -1.87], [-9.716, 3.253, -1.87], [-6.478, 0.008, -1.87], [-6.478, 3.253, -1.87], [-4.858, 2.62, -0.935], [-4.858, 0.64, -0.935], [-1.619, 2.62, -0.935], [-1.619, 0.64, -0.935], [-11.336, 2.62, -0.935], [-11.336, 0.64, -0.935], [-8.097, 2.62, -0.935], [-8.097, 0.64, -0.935], [-1.619, 0.008, 0.935], [-1.619, 3.253, 0.935], [-11.336, 0.008, 0.935], [-11.336, 3.253, 0.935], [-8.097, 0.008, 0.935], [-8.097, 3.253, 0.935], [-4.858, 0.008, 0.935], [-4.858, 3.253, 0.935], [-3.239, 2.62, 1.87], [-3.239, 0.64, 1.87], [0.0, 2.62, 1.87], [0.0, 0.64, 1.87], [-9.716, 2.62, 1.87], [-9.716, 0.64, 1.87], [-6.478, 2.62, 1.87], [-6.478, 0.64, 1.87], [0.0, 0.008, 3.74], [0.0, 3.253, 3.74], [-9.716, 0.008, 3.74], [-9.716, 3.253, 3.74], [-6.478, 0.008, 3.74], [-6.478, 3.253, 3.74], [-3.239, 0.008, 3.74], [-3.239, 3.253, 3.74], [-1.608, 2.618, 4.667], [-1.614, 0.641, 4.659], [-11.34, 2.635, 4.713], [-11.334, 0.646, 4.684], [-8.105, 2.615, 4.654], [-8.1, 0.639, 4.668], [-4.859, 2.616, 4.639], [-4.86, 0.647, 4.629], [-4.866, 5.215, 6.47], [-1.544, 5.231, 6.523], [-8.158, 5.239, 6.539], [-11.338, 5.252, 6.559], [-8.139, 3.264, 6.509], [-4.868, 3.243, 6.515], [-1.57, 3.253, 6.532], [-11.359, 3.263, 6.602], [-3.212, 2.596, 7.352], [-3.232, 0.633, 7.332], [-6.518, 2.607, 7.367], [-6.481, 0.639, 7.384], [-9.736, 0.674, 7.515], [-12.933, 0.654, 7.517], [-9.732, 2.654, 7.532], [-12.957, 2.636, 7.606], [-3.209, 5.249, 9.177], [-3.255, 3.252, 9.229], [-6.431, 5.265, 9.232], [-6.53, 3.26, 9.253], [-9.538, 3.378, 9.342], [-12.931, 5.281, 9.419], [-9.8, 0.106, 9.414], [-0.216, 3.313, 9.454], [-1.678, 0.742, 10.095], [-8.032, 0.748, 10.137], [-4.798, 0.648, 10.113], [-4.903, 2.666, 10.232], [-11.372, 0.748, 10.377], [-1.802, 2.683, 10.623], [-8.084, 2.756, 10.594], [-11.536, 2.382, 11.607], [-7.331, 5.115, 12.162], [-3.803, 2.925, 12.516], [-4.666, 0.244, 12.305], [-6.268, 2.678, 12.562], [-9.305, 2.798, 12.918], [-0.8, 2.781, 12.996], [-0.748, 0.118, 13.21], [-9.667, 0.123, 13.252], [-11.618, 1.421, 14.297], [-2.879, 1.316, 14.316], [-7.394, 1.335, 14.408], [-11.603, 4.025, 14.682], [-7.32, 4.025, 14.574], [-2.801, 4.044, 14.691], [-9.42, 2.773, 15.665], [-0.78, 2.779, 15.734], [-5.078, 2.805, 15.275], [-9.455, 0.208, 15.989], [-0.692, 0.239, 16.001], [-5.074, 0.252, 15.84], [-7.139, 2.167, 16.98], [-11.555, 2.102, 17.05], [-3.048, 2.124, 16.977], [-7.214, 4.825, 17.273], [-11.564, 4.772, 17.431], [-2.94, 4.805, 17.322], [-9.37, 3.575, 18.316], [-0.799, 3.564, 18.353], [-5.082, 3.574, 18.287], [-9.416, 0.962, 18.755], [-0.785, 0.959, 18.766], [-5.066, 0.957, 18.672], [-7.24, 2.173, 19.671], [-11.581, 2.226, 19.67], [-2.918, 2.168, 19.714], [-7.268, 4.738, 19.974], [-11.576, 4.75, 20.107], [-2.914, 4.718, 20.016], [-9.335, 2.858, 21.112], [-0.842, 2.884, 21.237], [-5.099, 2.826, 21.042], [-9.425, 0.182, 21.456], [-0.781, 0.215, 21.426], [-5.074, 0.151, 21.356]]}}, {"contact_face": "(011)", "contact_strains_percent": [6.9, -5.8], "area_angstrom2": 50.8, "formula": "O48Rh26Sn17Zn45", "electron_barrier_eV": 0.18, "hole_barrier_eV": 2.32, "interface_energy_J_per_m2": 0.65, "rough_electron_barriers_at_the_semiconductors_upper_and_lower_faces_from_the_field_in_its_middle_eV": [0.11, 0.25], "k_mesh": [6, 4, 1], "largest_force_eV_per_angstrom": 0.066, "relaxation_settled": true, "thickest_mixed_layer_angstrom": 0.0, "contact_atoms": 43, "contact_atoms_over_3.6_angstrom_from_the_semiconductors": 31, "structure_from_the_learned_potential": {"lattice_angstrom": [[0.0, 5.226, 0.0], [-9.716, 0.0, 0.0], [-3.196, -2.831, 36.277]], "species": ["Rh", "Rh", "Rh", "Rh", "Rh", "Rh", "Sn", "Sn", "Rh", "Rh", "Sn", "Sn", "Sn", "Zn", "Zn", "O", "O", "O", "Zn", "O", "O", "Zn", "O", "Zn", "O", "Zn", "Zn", "O", "O", "Zn", "O", "O", "O", "Zn", "Zn", "Zn", "Zn", "O", "Zn", "O", "Zn", "O", "Zn", "O", "Zn", "O", "Zn", "O", "Zn", "O", "Zn", "O", "Zn", "O", "Zn", "O", "Zn", "O", "Zn", "O", "Zn", "O", "Zn", "O", "Zn", "O", "Zn", "O", "Zn", "O", "Zn", "O", "Zn", "O", "Zn", "O", "Zn", "O", "Zn", "O", "Zn", "O", "Zn", "O", "Zn", "Zn", "Zn", "O", "O", "O", "O", "Zn", "O", "Zn", "O", "Zn", "Zn", "Zn", "O", "Zn", "O", "O", "O", "O", "O", "Zn", "Sn", "Sn", "Sn", "Sn", "Rh", "Rh", "Rh", "Rh", "Rh", "Rh", "Rh", "Rh", "Sn", "Sn", "Sn", "Sn", "Rh", "Rh", "Rh", "Rh", "Rh", "Rh", "Rh", "Rh", "Sn", "Sn", "Sn", "Sn", "Rh", "Rh"], "cartesian_positions_angstrom": [[-0.7, 1.853, -14.948], [-1.099, 4.442, -15.03], [-5.835, 2.044, -15.005], [-5.446, 4.626, -15.0], [-3.248, 2.916, -13.852], [-7.995, 3.678, -13.748], [-8.09, 1.06, -13.901], [-3.202, 0.323, -13.329], [-0.482, 0.289, -12.61], [-5.949, 0.414, -12.595], [-5.493, 3.027, -12.382], [-0.968, 2.927, -12.383], [-8.114, 5.261, -10.742], [-4.893, 0.076, -10.32], [-1.583, 0.053, -10.338], [-4.9, 3.257, -10.252], [-1.587, 3.23, -10.261], [-8.104, 3.352, -10.097], [-3.244, 2.613, -9.411], [-3.232, 0.614, -9.408], [-9.625, 0.636, -9.312], [0.016, 2.63, -9.263], [-6.589, 0.638, -9.326], [-6.505, 2.634, -9.271], [-3.238, 3.225, -7.531], [-3.239, 5.208, -7.502], [0.018, 5.215, -7.433], [-0.013, 3.242, -7.412], [-6.469, 3.242, -7.417], [-6.501, 5.214, -7.441], [-1.633, 0.622, -6.562], [-8.097, 0.637, -6.512], [-4.85, 0.621, -6.569], [-1.65, 2.605, -6.529], [-4.832, 2.605, -6.533], [-8.098, 2.612, -6.501], [-4.857, 0.008, -4.672], [-4.853, 3.251, -4.678], [-1.621, 0.007, -4.669], [-1.624, 3.251, -4.676], [-8.097, 0.003, -4.642], [-8.097, 3.255, -4.652], [-6.478, 2.62, -3.74], [-6.478, 0.64, -3.74], [-3.239, 2.62, -3.74], [-3.239, 0.64, -3.74], [0.0, 2.62, -3.74], [0.0, 0.64, -3.74], [-3.239, 0.008, -1.87], [-3.239, 3.253, -1.87], [0.0, 0.008, -1.87], [0.0, 3.253, -1.87], [-6.478, 0.008, -1.87], [-6.478, 3.253, -1.87], [-4.858, 2.62, -0.935], [-4.858, 0.64, -0.935], [-1.619, 2.62, -0.935], [-1.619, 0.64, -0.935], [-8.097, 2.62, -0.935], [-8.097, 0.64, -0.935], [-1.619, 0.008, 0.935], [-1.619, 3.253, 0.935], [-8.097, 0.008, 0.935], [-8.097, 3.253, 0.935], [-4.858, 0.008, 0.935], [-4.858, 3.253, 0.935], [-3.239, 2.62, 1.87], [-3.239, 0.64, 1.87], [0.0, 2.62, 1.87], [0.0, 0.64, 1.87], [-6.478, 2.62, 1.87], [-6.478, 0.64, 1.87], [0.0, 0.008, 3.74], [0.0, 3.253, 3.74], [-6.478, 0.008, 3.74], [-6.478, 3.253, 3.74], [-3.239, 0.008, 3.74], [-3.239, 3.253, 3.74], [-1.623, 2.624, 4.669], [-1.62, 0.643, 4.667], [-8.093, 2.619, 4.657], [-8.097, 0.641, 4.664], [-4.86, 2.624, 4.668], [-4.855, 0.644, 4.66], [-1.627, 5.213, 6.509], [-4.847, 5.224, 6.505], [-8.071, 5.22, 6.512], [-4.869, 3.244, 6.556], [-8.092, 3.24, 6.542], [-1.641, 3.23, 6.579], [-6.458, 0.638, 7.427], [0.008, 2.591, 7.41], [0.004, 0.62, 7.425], [-6.477, 2.612, 7.504], [-3.229, 0.624, 7.448], [-3.28, 2.597, 7.499], [-6.37, 5.252, 9.287], [0.032, 5.251, 9.27], [-6.572, 3.273, 9.37], [-3.252, 5.247, 9.31], [-9.67, 3.233, 9.356], [-3.315, 3.253, 9.4], [-8.051, 0.67, 10.104], [-4.808, 0.778, 10.16], [-1.588, 0.661, 10.166], [-1.598, 2.702, 10.356], [-8.131, 2.639, 10.611], [-4.57, 2.591, 11.05], [-1.618, 0.416, 12.332], [-7.029, 0.229, 12.559], [-6.668, 2.852, 12.667], [-2.412, 3.142, 12.675], [-9.292, 1.829, 13.194], [-4.639, 4.473, 13.686], [-9.195, 4.349, 13.765], [-4.415, 1.807, 13.809], [-2.17, 0.103, 14.921], [-7.017, 0.844, 15.103], [-1.517, 2.723, 15.06], [-6.547, 3.409, 15.244], [-9.359, 0.192, 16.161], [-4.463, 0.655, 16.187], [-8.909, 2.742, 16.321], [-3.916, 3.321, 16.184], [-2.022, 1.537, 17.44], [-6.893, 4.67, 17.544], [-6.292, 2.06, 17.61], [-1.568, 4.165, 17.502], [-4.293, 0.156, 18.744], [-9.262, 0.694, 18.775], [-3.988, 2.832, 18.856], [-8.711, 3.262, 18.873], [-1.873, 0.218, 19.97], [-6.645, 0.711, 19.9], [-1.388, 2.769, 19.876], [-6.357, 3.356, 20.285]]}, "structure_relaxed_in_r2scan": {"lattice_angstrom": [[0.0, 5.226, 0.0], [-9.716, 0.0, 0.0], [-3.3, -2.791, 36.295]], "species": ["Rh", "Rh", "Rh", "Rh", "Rh", "Rh", "Sn", "Sn", "Rh", "Rh", "Sn", "Sn", "Sn", "Zn", "Zn", "O", "O", "O", "Zn", "O", "O", "Zn", "O", "Zn", "O", "Zn", "Zn", "O", "O", "Zn", "O", "O", "O", "Zn", "Zn", "Zn", "Zn", "O", "Zn", "O", "Zn", "O", "Zn", "O", "Zn", "O", "Zn", "O", "Zn", "O", "Zn", "O", "Zn", "O", "Zn", "O", "Zn", "O", "Zn", "O", "Zn", "O", "Zn", "O", "Zn", "O", "Zn", "O", "Zn", "O", "Zn", "O", "Zn", "O", "Zn", "O", "Zn", "O", "Zn", "O", "Zn", "O", "Zn", "O", "Zn", "Zn", "Zn", "O", "O", "O", "O", "Zn", "O", "Zn", "O", "Zn", "Zn", "Zn", "O", "Zn", "O", "O", "O", "O", "O", "Zn", "Sn", "Sn", "Sn", "Sn", "Rh", "Rh", "Rh", "Rh", "Rh", "Rh", "Rh", "Rh", "Sn", "Sn", "Sn", "Sn", "Rh", "Rh", "Rh", "Rh", "Rh", "Rh", "Rh", "Rh", "Sn", "Sn", "Sn", "Sn", "Rh", "Rh"], "cartesian_positions_angstrom": [[-0.457, 1.738, -14.968], [-1.028, 4.303, -14.99], [-5.757, 2.13, -15.127], [-5.269, 4.687, -15.132], [-3.238, 2.752, -13.845], [-7.646, 3.818, -13.8], [-7.844, 1.186, -13.73], [-2.923, 0.193, -13.463], [-0.308, 0.243, -12.598], [-5.436, 0.642, -12.772], [-5.398, 3.239, -12.376], [-0.936, 2.881, -12.412], [-8.299, 5.272, -10.62], [-4.918, 0.161, -10.365], [-1.64, 0.058, -10.399], [-4.958, 3.342, -10.216], [-1.629, 3.245, -10.301], [-8.178, 3.363, -10.017], [-3.288, 2.641, -9.45], [-3.256, 0.646, -9.421], [-9.756, 0.655, -9.219], [-0.09, 2.644, -9.228], [-6.677, 0.654, -9.395], [-6.54, 2.656, -9.288], [-3.265, 3.239, -7.539], [-3.266, 5.221, -7.541], [-0.035, 5.214, -7.378], [-0.053, 3.248, -7.368], [-6.496, 3.251, -7.417], [-6.537, 5.222, -7.493], [-1.691, 0.628, -6.53], [-8.114, 0.639, -6.51], [-4.891, 0.627, -6.592], [-1.7, 2.606, -6.522], [-4.855, 2.614, -6.551], [-8.12, 2.614, -6.509], [-4.858, 0.013, -4.7], [-4.854, 3.253, -4.68], [-1.625, 0.002, -4.664], [-1.627, 3.251, -4.659], [-8.094, 0.001, -4.651], [-8.098, 3.254, -4.646], [-6.478, 2.62, -3.74], [-6.478, 0.64, -3.74], [-3.239, 2.62, -3.74], [-3.239, 0.64, -3.74], [0.0, 2.62, -3.74], [0.0, 0.64, -3.74], [-3.239, 0.008, -1.87], [-3.239, 3.253, -1.87], [0.0, 0.008, -1.87], [0.0, 3.253, -1.87], [-6.478, 0.008, -1.87], [-6.478, 3.253, -1.87], [-4.858, 2.62, -0.935], [-4.858, 0.64, -0.935], [-1.619, 2.62, -0.935], [-1.619, 0.64, -0.935], [-8.097, 2.62, -0.935], [-8.097, 0.64, -0.935], [-1.619, 0.008, 0.935], [-1.619, 3.253, 0.935], [-8.097, 0.008, 0.935], [-8.097, 3.253, 0.935], [-4.858, 0.008, 0.935], [-4.858, 3.253, 0.935], [-3.239, 2.62, 1.87], [-3.239, 0.64, 1.87], [0.0, 2.62, 1.87], [0.0, 0.64, 1.87], [-6.478, 2.62, 1.87], [-6.478, 0.64, 1.87], [0.0, 0.008, 3.74], [0.0, 3.253, 3.74], [-6.478, 0.008, 3.74], [-6.478, 3.253, 3.74], [-3.239, 0.008, 3.74], [-3.239, 3.253, 3.74], [-1.625, 2.629, 4.693], [-1.619, 0.646, 4.668], [-8.097, 2.617, 4.656], [-8.098, 0.643, 4.654], [-4.856, 2.624, 4.671], [-4.854, 0.648, 4.648], [-1.635, 5.228, 6.526], [-4.833, 5.242, 6.508], [-8.083, 5.235, 6.52], [-4.851, 3.266, 6.535], [-8.127, 3.26, 6.518], [-1.657, 3.245, 6.592], [-6.457, 0.675, 7.383], [-0.006, 2.613, 7.44], [-0.003, 0.642, 7.43], [-6.48, 2.642, 7.443], [-3.231, 0.648, 7.461], [-3.296, 2.62, 7.558], [-6.352, 5.323, 9.262], [0.021, 5.284, 9.291], [-6.621, 3.372, 9.235], [-3.258, 5.264, 9.338], [-9.69, 3.26, 9.386], [-3.332, 3.286, 9.433], [-8.047, 0.726, 10.073], [-4.807, 0.835, 10.163], [-1.589, 0.695, 10.189], [-1.622, 2.747, 10.397], [-8.051, 2.714, 10.522], [-4.529, 2.596, 11.17], [-1.651, 0.379, 12.324], [-7.08, 0.228, 12.563], [-6.76, 2.832, 12.656], [-2.38, 3.09, 12.746], [-9.393, 1.643, 13.511], [-4.636, 4.447, 13.623], [-9.097, 4.199, 13.793], [-4.503, 1.793, 13.857], [-2.114, 0.11, 14.9], [-6.98, 0.779, 15.111], [-1.518, 2.752, 15.168], [-6.486, 3.356, 15.246], [-9.338, 0.149, 16.128], [-4.387, 0.646, 16.196], [-8.851, 2.694, 16.33], [-3.893, 3.334, 16.231], [-2.017, 1.524, 17.484], [-6.917, 4.626, 17.555], [-6.199, 2.005, 17.588], [-1.498, 4.159, 17.559], [-4.263, 0.087, 18.752], [-9.279, 0.744, 18.706], [-3.914, 2.76, 18.901], [-8.772, 3.304, 18.862], [-1.832, 0.203, 19.996], [-6.62, 0.699, 19.909], [-1.414, 2.755, 20.021], [-6.26, 3.351, 20.146]]}}], "notes_on_the_results": {"known_limit": "This design's search didn't favour stoichiometric faces.", "notes": ["in cell 1 the two interfaces together hold much more O than the semiconductor's formula gives, as the search could add and remove atoms; a real contact with less O to draw on could have another barrier", "the chemical potentials given are in the middle of the range that the two crystals allow; the search could add or remove atoms at those, as if from a reservoir, and the interface energy includes what that gained; had the two crystals been their only source, with pure elements left over, the same cells would give about 2.0 J/m², or less if those elements reacted in turn", "at electron barriers under 0.37 eV the Fermi level is inside r²SCAN's own conduction band, whose electrons may hold the barrier up"]}, "run_times": ["structure search with the learned potential PET-MAD, 2 runs (136 to 186 atoms): 591 to 918 s each on 16 vCPUs (AMD EPYC, Intel Xeon).", "r²SCAN relaxation in our DFT code, 2 runs (136 to 186 atoms): 487 to 724 s each on 16 vCPUs (AMD EPYC, Intel Xeon).", "r²SCAN single point in our DFT code (186 atoms): 895 s on 16 vCPUs (AMD EPYC).", "r²SCAN single point in our DFT code (136 atoms): 185 s on 16 vCPUs (AMD EPYC)."]}